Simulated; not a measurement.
{"formula": "Sr4SbTe2Br", "space_group": "I4/mmm", "property": "effective masses", "method": {"name": "r²SCAN+rVV10 without spin–orbit coupling or phonons, as the bare bands' conductivity masses, averaged over each edge's carriers at 300 K", "program": "The DFT code and BoltzTraP2 26.3.1", "known_error": "In our tests against HSE06 with spin–orbit coupling, r²SCAN's mean masses were 8% off for the electrons of 12 semiconductors and 13% off for the holes of nine, which were mostly too light."}, "notes": ["A carrier's mass is the harmonic mean over directions.", "The distance to the next band is the least at one k-point, among the states within 0.1 eV of the edge.", "Spin–orbit coupling on its heavy atoms can change the masses markedly.", "Spin–orbit coupling splits a degenerate valence top, and can make the holes' density-of-states mass lighter.", "Coordinates of k are in the reciprocal axes of the conventional cell.", "The remaining notes are on the crystal's structure and ground state.", "The gap in r²SCAN+rVV10 is typically 20 to 30% too narrow, by our tests.", "With spin–orbit coupling a gap in r²SCAN+rVV10 is usually too narrow, so it needn't be nearer the real one than the gap without."], "structure": {"cell": {"a": 6.599, "c": 13.363}, "sites": [["Sr", "4c", 0, 0.5, 0], ["Sr", "4e", 0, 0, 0.2402], ["Sb", "2a", 0, 0, 0], ["Te", "4d", 0, 0.5, 0.25], ["Br", "2b", 0, 0, 0.5]], "relaxed_in": "r²SCAN+rVV10", "starting_structure": "a calculated one from the Alexandria database"}, "values": {"electron_mass_mₑ": 0.37, "electron_masses_by_direction_mₑ": {"in the ab plane": 0.36, "along c": 0.39}, "electron_density_of_states_mass_mₑ": 0.75, "effective_density_of_conduction_states_at_300_K_per_cm3": 1.6e+19, "conduction_bottom_at": "Γ", "distance_to_the_next_conduction_band_eV": 0.0, "hole_mass_mₑ": 0.6, "hole_masses_by_direction_mₑ": {"in the ab plane": 0.51, "along c": 0.93}, "hole_density_of_states_mass_mₑ": 0.95, "effective_density_of_valence_states_at_300_K_per_cm3": 2.3e+19, "valence_top_at": "zone-boundary point k = (0, 0, 1)", "distance_to_the_next_valence_band_eV": 0.0}, "ground_state": {"method": "r²SCAN+rVV10", "program": "dft", "energy_above_hull_meV_per_atom": 10, "magnetic_order": "none"}, "notes_on_the_results": {"notes": ["Two bands meet at the valence top, to within 5 meV."]}, "run_times": {"this_property": ["r²SCAN+rVV10 single point with band energies (8 atoms, 32 k-points, bands at 27 k-points): 6 s on 4 vCPUs (AMD EPYC).", "r²SCAN+rVV10 single point with band energies, 5 runs (8 atoms, 32 k-points): from 7 s (bands at 199 k-points) to 21 s (bands at 320 k-points) on 16 vCPUs (Intel Xeon), summing to 69 s.", "BoltzTraP2, band interpolation and Boltzmann transport (8 atoms, 6 bands, 457 irreducible k-points): 8 s on 4 vCPUs (AMD EPYC).", "Together these used 19 vCPU-minutes."]}}